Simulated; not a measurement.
{"formula": "Ba5PbP2", "space_group": "I4/mcm", "property": "band gap under pressure", "method": {"name": "r²SCAN+rVV10, from cells of slightly less and more volume with the shape and atoms relaxed, at 0 K", "program": "dft", "known_error": "In our tests of r²SCAN on nine mostly stiff crystals without moments, the gap's dE/d ln V was on average 1.0 eV from the measured one and its dE/dP 7 meV per GPa, though a soft crystal's error per GPa can be many times that."}, "notes": ["The remaining notes are on the crystal's structure and ground state.", "Without spin–orbit coupling, the gap in r²SCAN+rVV10 of a compound of Pb, Bi or Po can be far wider than the real one, as it is in PbTe and Bi₂Te₃."], "caution": "Some of these results are doubtful; see the notes after them.", "values": {"gap_slope_with_pressure_meV_per_GPa": -61.8, "gap_slope_with_log_volume_eV": 1.65, "least_direct_gap_slope_with_log_volume_eV": 1.65, "hydrostatic_bulk_modulus_GPa": 26.7}, "structure": {"cell": {"a": 8.79, "c": 15.829}, "sites": [["Ba", "4c", 0, 0, 0], ["Ba", "16l", 0.1567, 0.6567, 0.1294], ["Pb", "4a", 0, 0, 0.25], ["P", "8h", 0.3445, 0.8445, 0]], "relaxed_in": "r²SCAN+rVV10", "starting_structure": "a guess, made by putting other elements into another crystal's structure, and relaxing or resizing it with learned potentials"}, "ground_state": {"method": "r²SCAN+rVV10", "program": "dft", "energy_above_hull_meV_per_atom": 0, "band_gap_eV": 0.08, "band_gap_with_spin_orbit_eV": 0.0, "magnetic_order": "none"}, "notes_on_the_results": {"notes": ["With 1% less and more volume (steps of 0.01 in ln V), and the shape and atoms relaxed, the pressure changes by +0.27 and −0.26 GPa, which is a bulk modulus of 26.7 GPa. Each 1% of volume changes a by 0.27% and c by 0.45%.", "The r²SCAN+rVV10 gap changes by −16 meV when squeezed and by +17 meV when stretched, so dE/d ln V is 1.65 eV and dE/dP is −61.8 meV per GPa.", "The gap stays direct, so the least direct gap has nearly the same slope.", "Spin–orbit coupling closes the gap in r²SCAN+rVV10, so these values, which leave it out, may be far off.", "The remaining notes are on the crystal's structure and ground state.", "Spin–orbit coupling takes the ground state's density of states at the Fermi level from 0.00 to 0.03 per eV per atom."]}, "run_times": {"this_property": ["r²SCAN+rVV10 relaxation in a fixed cell, 5 runs (16 atoms, 75 k-points): from 9 s (1 step) to 26 s (4 steps) on 16 vCPUs (Intel Xeon), summing to 83 s.", "r²SCAN+rVV10 single point with band energies, 3 runs (16 atoms, 36 k-points): from 12 s (bands at 40 k-points) to 15 s (bands at 39 k-points) on 16 vCPUs (Intel Xeon), summing to 41 s.", "Together these used 33 vCPU-minutes."]}}